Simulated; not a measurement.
{"formula": "Ba3Sr3Sb2N2", "space_group": "P6_3/mmc", "property": "point defect", "of": {"defect": "Li on Sr's site"}, "method": {"name": "HSE06 supercell at one k-point, with the atoms held where r²SCAN+rVV10 left them after a search in PBEsol, and corrected for its size", "program": "VASP 6.6.1, with our DFT code for the band gap and the permittivities, and pydefect 0.10.1 for the correction"}, "notes": ["Charges from +3 to −1 were calculated, in a supercell of 60 atoms whose images lie 12.6 Å apart. There, at one mean-value k-point, away from Γ, VASP relaxed 18 defect structures with PBEsol, and then, with r²SCAN+rVV10, the best at each charge that the defect held. A relaxation stops, often at its first step in the second functional, once it is predicted to gain under 4 meV more in the first or 8 meV in the second, and that gain is counted. One that runs out of steps may have up to 50 meV left. The size correction (after Kumagai and Oba) uses a static permittivity of 28 to 36 by axis.", "Only the nearest neighbours are listed, so longer bonds may be left out.", "The remaining notes are on the crystal's structure and ground state.", "Without spin–orbit coupling, a narrow gap in r²SCAN+rVV10 of a compound of Sb, Te, Hg or Tl can be too wide as well as too narrow."], "caution": "Some of these results are doubtful; see the notes after them.", "values": {"host_band_gap_eV": 1.34, "stable_charges": [2, -1], "further_charges_may_be_stable": true, "transition_levels": [{"charges": "+2/-1", "above_valence_band_eV": 0.11, "below_conduction_band_eV": 1.23}]}, "structure": {"cell": {"a": 7.428, "c": 12.553}, "sites": [["Ba", "6h", 0.8277, 0.6554, 0.25], ["Sr", "6g", 0.5, 0, 0], ["Sb", "2a", 0, 0, 0], ["Sb", "2c", "1/3", "2/3", 0.25], ["N", "4f", "1/3", "2/3", 0.6147]], "relaxed_in": "r²SCAN+rVV10", "starting_structure": "a calculated one from the Materials Project"}, "ground_state": {"method": "r²SCAN+rVV10", "program": "our DFT code", "energy_above_hull_meV_per_atom": 12, "magnetic_order": "none"}, "notes_on_the_results": {"notes": ["VASP then ran HSE06 on five of the defect's structures and on the perfect cell, with the atoms held. Those are the states that were stable in r²SCAN or might become so, and the hybrid hasn't tested any other charge. The valence-band top is the perfect cell's highest level, moved by r²SCAN's step from its k-point to the true top, and the gap of 1.3 eV is HSE06's by our DFT code. These values leave out spin–orbit coupling, which narrows the ground state's gap by 0.06 eV.", "As the Fermi level rises through the gap, the defect's charge goes from +2 to −1. (+2/−1) lies 0.11 eV above the valence-band top and 1.23 eV below the conduction-band bottom. It takes more than one electron at once (negative U), and there the charge +1 lies 0.20 eV higher and 0 lies 0.11 eV higher by a hydrogen-like estimate.", "Counting from the valence-band top, the study from r²SCAN+rVV10's energies, in the same gap, has (0/−1) shallow, under 0.01 eV from the valence-band top by a hydrogen-like model.", "At a charge of −1, it has 2 N at 2.37 to 2.42 Å, where Sr had 2 N at 2.58 Å. At a charge of +2, with one unpaired electron and 83% of the atoms' spin on two N, it has 1 N at 2.02 Å, where Sr had 2 N at 2.58 Å (of which 1 N is now 5.31 Å away), and lies 0.7 Å off the site, and one N atom has moved 2.8 Å away from the defect's site, and two N have formed a bond of 1.28 Å.", "In HSE06 some of the charge is in a band at a charge of 0, so that state is left out.", "At a charge of +2, HSE06 leaves a force of 1.1 eV/Å, net of any in the perfect cell, on an atom, so that state might gain up to some tenths of an eV by relaxing.", "That near the valence-band top, and at so high a charge, (+2/−1) may not lie in the gap at all, given the error of the correction for the cell's size.", "A charge of 0 came out stable in r²SCAN, and here its energy is only an estimate, so the level that skips it may be false."], "on_the_method": {"known_error": "Only two deep acceptors' levels were checked, which were 0.06 and 0.13 eV deeper than measured."}}, "run_times": {"this_property": ["Our DFT code, r²SCAN single point, 2 runs (20 atoms): 14 s (18 k-points) and 14 s (75 k-points) on 4 vCPUs (Intel Xeon 6975P-C).", "Our DFT code, r²SCAN single point with band energies, 2 runs (20 atoms, 75 k-points): 14 s (bands at 3 k-points) and 87 s (bands at 48 k-points) on 4 vCPUs (Intel Xeon).", "Our DFT code, HSE06 single point with band energies (20 atoms, 48 k-points, bands at 2 k-points): 4.2 min on 32 vCPUs (Intel Xeon).", "Our DFT code, r²SCAN single point with band energies (20 atoms, 48 k-points, bands at 4 k-points): 29 s on 4 vCPUs (Intel Xeon).", "Our DFT code, r²SCAN DFPT Γ-point phonons, permittivity and Born charges with their ground state (20 atoms, 75 k-points, further k-points of its own for the field's response): 6.2 min on 16 vCPUs (Intel Xeon).", "pydefect, finite-size charge corrections, 24 runs: 2 to 4 s each on 4 vCPUs, summing to 60 s.", "Its runs, timed or not, include those on the perfect crystal, and the semilocal search for the defect's structures."]}}